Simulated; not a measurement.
{"formula": "LiLa(CN2)2", "space_group": "P2_1/m", "property": "spin–orbit splittings at the band edges", "method": {"name": "r²SCAN with spin–orbit coupling", "program": "dft", "known_error": "In our tests on 11 semiconductors with no atom heavier than tellurium, r²SCAN's split-off energies were typically 5% under the measured ones (in Carrier and Wei, arXiv:cond-mat/0403409), while its gaps are usually too narrow, and its spin splittings have had only one test against measurement (Sakano et al., arXiv:1205.3005)."}, "notes": ["The bands, and so the gap, were made self-consistent with spin–orbit coupling, with no atom moved.", "The crystal has an inversion, which with time reversal keeps every level twofold, so no band's spins are split.", "Coordinates of k are in the reciprocal axes of the conventional cell.", "The remaining notes are on the crystal's structure and ground state.", "The gap in r²SCAN is typically 20 to 30% too narrow, by our tests."], "values": {"r²SCAN_gap_without_the_coupling_eV": 3.51, "r²SCAN_gap_with_the_coupling_eV": 3.51, "valence_top_at": "zone-boundary point k = (0.5, 0, −0.5)", "conduction_bottom_at": "zone-boundary point k = (0, 0, 0.5)", "valence_spin_splitting_meV": 0, "valence_spin_splitting_coefficient_α_eV_Å": 0, "conduction_spin_splitting_meV": 0, "conduction_spin_splitting_coefficient_α_eV_Å": 0}, "structure": {"cell": {"a": 5.428, "b": 3.783, "c": 10.151, "beta": 101.09}, "sites": [["Li", "2e", 0.0952, 0.25, 0.3549], ["La", "2e", 0.5189, 0.25, 0.8062], ["C", "2e", 0.7201, 0.25, 0.4727], ["C", "2e", 0.9253, 0.25, 0.11], ["N", "2e", 0.1494, 0.25, 0.1597], ["N", "2e", 0.6982, 0.25, 0.066], ["N", "2e", 0.7061, 0.25, 0.3493], ["N", "2e", 0.7461, 0.25, 0.5945]], "relaxed_in": "r²SCAN", "starting_structure": "a calculated one from the Materials Project"}, "ground_state": {"method": "r²SCAN", "program": "dft", "energy_above_hull_meV_per_atom": 0, "magnetic_order": "none"}, "notes_on_the_results": {"notes": ["Without the coupling, neither edge is a threefold level that lies clear of the other bands, so no split-off energy is given."]}, "run_times": {"this_property": ["r²SCAN+SOC single point with band energies (16 atoms, 48 k-points, with a search for the band edges over many further k-points): 11 s on 16 vCPUs (AMD EPYC)."]}}